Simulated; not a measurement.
{"formula": "Rb3Ac2BiS6", "space_group": "C2/m", "property": "point defect", "of": {"defect": "S vacancy", "site": ["S", "8j", 0.2295, 0.3391, 0.7059]}, "method": {"name": "HSE06 supercell at one k-point, with the atoms held where r²SCAN+rVV10 left them after a search in PBEsol, and corrected for its size", "program": "VASP 6.6.1, with our DFT code for the band gap and the permittivities, and pydefect 0.10.1 for the correction", "known_error": "Seven anion vacancies' levels were 0.5 eV from measured ones on average."}, "notes": ["Charges from +2 to −4 were calculated, in a supercell of 48 atoms whose images lie 11.8 Å apart. There, at one mean-value k-point, away from Γ, VASP relaxed 20 defect structures with PBEsol, and then, with r²SCAN+rVV10, the best at each charge that the defect held. A relaxation stops, often at its first step in the second functional, once it is predicted to gain under 4 meV more in the first or 8 meV in the second, and that gain is counted. One that runs out of steps may have up to 50 meV left. The size correction (after Kumagai and Oba) uses a static permittivity of 9 to 22 by axis. Of two sites it is on the one that is lowest at a charge of +2, by 0.06 eV in PBEsol. Its other charges were started only there, and on another site its levels may differ.", "In such a compound of Bi, HSE06's gap may be too wide as well as too narrow, and the levels' depths err with it.", "The remaining notes are on the crystal's structure and ground state.", "Without spin–orbit coupling, the gap in r²SCAN+rVV10 of a compound of Pb, Bi or Po can be far wider than the real one, as it is in PbTe and Bi₂Te₃.", "With spin–orbit coupling a gap in r²SCAN+rVV10 is usually too narrow, so it needn't be nearer the real one than the gap without."], "caution": "Some of these results are doubtful; see the notes after them.", "structure": {"cell": {"a": 7.508, "b": 13.004, "c": 8.04, "beta": 108.14}, "sites": [["Rb", "2a", 0, 0, 0], ["Rb", "4g", 0, 0.3337, 0], ["Bi", "2d", 0, 0.5, 0.5], ["Ac", "4h", 0, 0.1667, 0.5], ["S", "4i", 0.2467, 0, 0.7055], ["S", "8j", 0.2295, 0.3391, 0.7059]], "relaxed_in": "r²SCAN+rVV10", "starting_structure": "a calculated one from the Alexandria database"}, "values": {"host_band_gap_eV": 3.76, "stable_charges": null, "transition_levels": [{"charges": "+2/0", "above_valence_band_eV": 1.98, "below_conduction_band_eV": 1.77}]}, "ground_state": {"method": "r²SCAN+rVV10", "program": "our DFT code", "energy_above_hull_meV_per_atom": 3, "magnetic_order": "none"}, "notes_on_the_results": {"notes": ["VASP then ran HSE06 on seven of the defect's structures and on the perfect cell, with the atoms held. Those are the states that were stable in r²SCAN or might become so, and the hybrid hasn't tested any other charge. The valence-band top is the perfect cell's highest level, moved by r²SCAN's step from its k-point to the true top, and the gap of 3.8 eV is HSE06's by our DFT code. These values leave out spin–orbit coupling, which narrows the ground state's gap by 0.53 eV.", "The study in r²SCAN has these doubts. The closed shell at a charge of −2 came out unstable beside a stable open one, from whose structure it wasn't started. So a lower form or spin of it may have been missed, and its energy and levels aren't settled. A charge more negative than −2 would be unusual for this defect, and isn't counted. Whether a charge more negative than −2 is stable isn't known, since that turns on an energy that this method can't give. The hybrid ran only on its structures, so a level beside a charge of −2 and −3 isn't settled here either.", "As the Fermi level rises through the gap, the defect's charge seems to go from +2 to 0, then −3, then −4. (+2/0) lies 1.98 eV above the valence-band top and 1.77 eV below the conduction-band bottom. It takes more than one electron at once, but there the charge +1 lies 0.03 eV higher, so near that a negative U isn't shown. (0/−3) isn't settled, and came out 2.78 eV above the valence-band top and 0.97 eV below the conduction-band bottom. It takes more than one electron at once (negative U), and there the charge −1 lies 0.38 eV higher and −2 lies 0.58 eV higher. (−3/−4) isn't settled, and came out 3.26 eV above the valence-band top and 0.50 eV below the conduction-band bottom.", "Counting from the valence-band top, the study from r²SCAN+rVV10's energies, in the same gap, has (+2/+1) at 1.83 eV; (+1/0) at 1.97 eV; (0/−3) at 2.75 eV; (−3/−4) at 3.23 eV. Not all of that study's levels are settled.", "At a charge of +2, its nearest Bi (at first 2.88 Å away) moves about 0.25 Å outwards, its 2 nearest Ac (at first 2.99 Å away) move about 0.25 Å outwards, and its 3 nearest Rb (at first 3.33 to 3.43 Å away) move about 0.1 Å outwards. At a charge of 0, its nearest Bi (at first 2.88 Å away) moves about 0.4 Å inwards, its 2 nearest Ac (at first 2.99 Å away) move about 0.1 Å outwards, and its 3 nearest Rb (at first 3.33 to 3.43 Å away) move about 0.05 Å outwards. At a charge of −3, with one unpaired electron and 82% of the atoms' spin on one Bi, one Bi atom nearby moves 2.8 Å, into the empty site, and then has 2 Ac at 3.34 Å and 3 Rb at 3.42 to 3.57 Å. At a charge of −4, one Bi atom nearby moves 2.8 Å, into the empty site, and then has 2 Ac at 3.19 Å and 3 Rb at 3.37 to 3.58 Å.", "At a charge of −4 at least one starting structure didn't settle, or rearranged the whole cell, and is left out. At a charge of −3 or −4 the defect has more electrons than its kind usually holds. The extra electrons may be trapped on the host's atoms beside it, and no run shows whether they would be lower if trapped far away.", "At a charge of −3 and −4 it has in effect become Bi on S's site beside a vacancy of Bi. No barrier to that change was calculated, so a plain vacancy may persist, with other levels. Only the nearest neighbours are listed, so longer bonds may be left out."]}, "run_times": {"this_property": ["Our DFT code, r²SCAN single point, 2 runs (12 atoms): 9 s (3×3×3 k-mesh) and 23 s (5×5×5 k-mesh) on 4 vCPUs (AMD EPYC).", "Our DFT code, r²SCAN single point with band energies, 3 runs (12 atoms, 3×3×3 k-mesh): from 13 s (bands at 75 k-points) to 14 s (bands at 78 k-points) on 16 vCPUs (AMD EPYC), summing to 40 s.", "Our DFT code, r²SCAN single point with band energies (12 atoms, 63 k-points, bands at 4 k-points): 28 s on 4 vCPUs (AMD EPYC).", "Our DFT code, HSE06 single point with band energies (12 atoms, 18 k-points, bands at 6 k-points): 3.9 min on 16 vCPUs (AMD EPYC).", "Our DFT code, r²SCAN DFPT Γ-point phonons, permittivity and Born charges with their ground state (12 atoms, 3×3×3 k-mesh, 4×4×4 k-mesh for the field's response in a reduced basis, 384-point k-mesh for the sum of the electric susceptibility): 3.8 min on 16 vCPUs (AMD EPYC).", "pydefect, finite-size charge corrections, 29 runs: 2 to 3 s each on 4 vCPUs (AMD EPYC), summing to 59 s.", "Its runs, timed or not, include those on the perfect crystal, and the semilocal search for the defect's structures."]}}